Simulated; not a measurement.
{"series": "Crystals of Ga2 with 4 ligands bound by 1 C, 2 ligands bound by 2 N to 2 metal atoms", "what_changes": "the ligands, or the crystal's form", "about": "These values are gathered from the members' own records, and the series may have further members that aren't given here. A pair of members is compared in the methods that have both. The methods disagree on it if two put it in opposite orders, each by more than any stated margin, and it's otherwise too close to tell if one is within that margin. Signs are counted likewise. A percentage is null where the mean size is within the margin. Agreement between methods doesn't show that they're right.", "quantities": [{"quantity": "the static energy of sublimation, in kJ/mol", "methods_and_checks": ["Plane-wave PAW DFT in VASP 6.6.1, at 520 eV, without spin–orbit coupling. rev-vdW-DF2 relaxed the crystal, with its cell and in its starting symmetry unless a mode at Γ proved clearly unstable, and the free molecule. r²SCAN-D4, r²SCAN+rVV10 and, in all but the dearest crystals, PBE0-D4 are single points on those structures. The compound is taken to stay this crystal and to evaporate whole: melting, other crystal forms, the loss of a ligand and decomposition weren't calculated, so a value doesn't show that it can be sublimed. In a check against measurements, rev-vdW-DF2 met our marks for enthalpies and temperatures, but missed our mark for changes between like compounds. They're mostly halides, carbonyls, cyclopentadienyls and β-diketonates, with no amide or alkoxide. Some vibrations, single points and gases' shapes were redone after its first scores. On 69 measured crystals the enthalpy's mean error was 13% in rev-vdW-DF2, 13% in r²SCAN-D4, 19% in r²SCAN+rVV10 and 11% in PBE0-D4, with biases of +8%, +3%, +17% and +3%. Part of that is the measurements', as two of one compound differ by 13% on average, in the 39 that have several. In rev-vdW-DF2 the change between 92 like pairs was off by 14 kJ/mol (81% of its mean size), with the right sign in 40 of the 53 changes of 10 kJ/mol or more. On 29, the kelvins at which a measured pressure is reached were off by 8%, 12%, 8% and 12%, in that order of methods, and the pressures by a mean 1.0, 1.6, 1.0 and 1.7 powers of ten. For the 16 metal-organics, hypothetical packings included, log10 of the calculated pressure over the measured one averaged +1.2, +1.9, +0.1 and +2.4, and 9 M(acac)3's entropies of sublimation were 12 to 20% too high, which r²SCAN+rVV10's high enthalpies offset. Hypothetical packings were off by 24% in 25 enthalpies and 15% in 6 temperatures, in rev-vdW-DF2. The worst temperature, ZrBr4's, was off by -44%."], "members": [{"member": "Ga2(C5H8N3)2(Me)4 (C5H8N3 is C1CN2CC[N-]C2=N1; Me is [CH3-]) in P-1, hypothetical, packed as its analogue in COD 7004392", "rev-vdW-DF2": 144.3, "r²SCAN-D4": 138.2, "r²SCAN+rVV10": 151.8, "PBE0-D4": 136.9}, {"member": "Ga2(C7H13N2)2(Me)4 (C7H13N2 is CC(C)[N-]C1=NCCC1; Me is [CH3-]) in P2_1/c, hypothetical, packed as its analogue in COD 7026205", "rev-vdW-DF2": 139.4, "r²SCAN-D4": 130.9, "r²SCAN+rVV10": 147.0, "PBE0-D4": 125.8}, {"member": "Ga2(tBu)4(CH5N2)2 (tBu is C[C-](C)C; CH5N2 is C[N-]N) in P2_1/c, hypothetical, packed as its analogue in COD 4301209", "rev-vdW-DF2": 131.0, "r²SCAN-D4": 118.0, "r²SCAN+rVV10": 136.5, "PBE0-D4": 107.4}, {"member": "Ga2(C8H15N2)2(Me)4 (C8H15N2 is CC(C)(C)N=C1CCC[N-]1; Me is [CH3-]) in P2_1/c, hypothetical, packed as its analogue in COD 7026206", "rev-vdW-DF2": 142.0, "r²SCAN-D4": 130.1, "r²SCAN+rVV10": 148.3, "PBE0-D4": 124.9}, {"member": "Ga2(C8H15N2)2(Et)4 (C8H15N2 is CCC(C)N=C1CCC[N-]1; Et is C[CH2-]) in P2_1/c, hypothetical, packed as its analogue in COD 7026207", "rev-vdW-DF2": 164.3, "r²SCAN-D4": 145.2, "r²SCAN+rVV10": 167.2, "PBE0-D4": 138.3}], "agreement": {"margin": 2.0, "all methods": {"on_each_member's_sign": {"agree": 5, "disagree": 0}, "on_each_pair's_order": {"agree": 8, "disagree": 0, "too_close_to_tell": 2}}, "r²SCAN-D4 against rev-vdW-DF2": {"on_each_member's_sign": {"agree": 5, "disagree": 0}, "on_each_pair's_order": {"agree": 9, "disagree": 0, "too_close_to_tell": 1}, "mean_difference": -11.7, "mean_absolute_difference_as_percent_of_the_mean_size": 8.1, "mean_absolute_difference_in_changes_between_members_as_percent_of_their_mean_size": 42.7}, "r²SCAN+rVV10 against rev-vdW-DF2": {"on_each_member's_sign": {"agree": 5, "disagree": 0}, "on_each_pair's_order": {"agree": 9, "disagree": 0, "too_close_to_tell": 1}, "mean_difference": 5.96, "mean_absolute_difference_as_percent_of_the_mean_size": 4.1, "mean_absolute_difference_in_changes_between_members_as_percent_of_their_mean_size": 15.9}, "PBE0-D4 against rev-vdW-DF2": {"on_each_member's_sign": {"agree": 5, "disagree": 0}, "on_each_pair's_order": {"agree": 8, "disagree": 0, "too_close_to_tell": 2}, "mean_difference": -17.5, "mean_absolute_difference_as_percent_of_the_mean_size": 12.2, "mean_absolute_difference_in_changes_between_members_as_percent_of_their_mean_size": 66.0}}}, {"quantity": "the temperature at which the crystal's vapour pressure is 133 Pa, in K", "methods_and_checks": ["Plane-wave PAW DFT in VASP 6.6.1, at 520 eV, without spin–orbit coupling. rev-vdW-DF2 relaxed the crystal, with its cell and in its starting symmetry unless a mode at Γ proved clearly unstable, and the free molecule. r²SCAN-D4, r²SCAN+rVV10 and, in all but the dearest crystals, PBE0-D4 are single points on those structures. The compound is taken to stay this crystal and to evaporate whole: melting, other crystal forms, the loss of a ligand and decomposition weren't calculated, so a value doesn't show that it can be sublimed. Every method shares rev-vdW-DF2's harmonic vibrations. The crystal has no thermal expansion or disorder, which overstates the entropy of sublimation and the pressure. The gas is ideal, with one conformer and any mirror image. Above its melting point the real pressure is the liquid's, which is lower. In a check against measurements, rev-vdW-DF2 met our marks for enthalpies and temperatures, but missed our mark for changes between like compounds. They're mostly halides, carbonyls, cyclopentadienyls and β-diketonates, with no amide or alkoxide. Some vibrations, single points and gases' shapes were redone after its first scores. On 69 measured crystals the enthalpy's mean error was 13% in rev-vdW-DF2, 13% in r²SCAN-D4, 19% in r²SCAN+rVV10 and 11% in PBE0-D4, with biases of +8%, +3%, +17% and +3%. Part of that is the measurements', as two of one compound differ by 13% on average, in the 39 that have several. In rev-vdW-DF2 the change between 92 like pairs was off by 14 kJ/mol (81% of its mean size), with the right sign in 40 of the 53 changes of 10 kJ/mol or more. On 29, the kelvins at which a measured pressure is reached were off by 8%, 12%, 8% and 12%, in that order of methods, and the pressures by a mean 1.0, 1.6, 1.0 and 1.7 powers of ten. For the 16 metal-organics, hypothetical packings included, log10 of the calculated pressure over the measured one averaged +1.2, +1.9, +0.1 and +2.4, and 9 M(acac)3's entropies of sublimation were 12 to 20% too high, which r²SCAN+rVV10's high enthalpies offset. Hypothetical packings were off by 24% in 25 enthalpies and 15% in 6 temperatures, in rev-vdW-DF2. The worst temperature, ZrBr4's, was off by -44%."], "members": [{"member": "Ga2(C7H13N2)2(Me)4 (C7H13N2 is CC(C)[N-]C1=NCCC1; Me is [CH3-]) in P2_1/c, hypothetical, packed as its analogue in COD 7026205", "rev-vdW-DF2": 350.0, "r²SCAN-D4": 351.0, "r²SCAN+rVV10": 383.0, "PBE0-D4": 348.0}, {"member": "Ga2(tBu)4(CH5N2)2 (tBu is C[C-](C)C; CH5N2 is C[N-]N) in P2_1/c, hypothetical, packed as its analogue in COD 4301209", "rev-vdW-DF2": 445.0, "r²SCAN-D4": 400.0, "r²SCAN+rVV10": 465.0, "PBE0-D4": 363.0}, {"member": "Ga2(C8H15N2)2(Et)4 (C8H15N2 is CCC(C)N=C1CCC[N-]1; Et is C[CH2-]) in P2_1/c, hypothetical, packed as its analogue in COD 7026207", "rev-vdW-DF2": 386.0, "r²SCAN-D4": 368.0, "r²SCAN+rVV10": 411.0, "PBE0-D4": 361.0}], "agreement": {"margin": 5.0, "all methods": {"on_each_member's_sign": {"agree": 3, "disagree": 0}, "on_each_pair's_order": {"agree": 2, "disagree": 0, "too_close_to_tell": 1}}, "r²SCAN-D4 against rev-vdW-DF2": {"on_each_member's_sign": {"agree": 3, "disagree": 0}, "on_each_pair's_order": {"agree": 3, "disagree": 0}, "mean_difference": -20.7, "mean_absolute_difference_as_percent_of_the_mean_size": 5.4, "mean_absolute_difference_in_changes_between_members_as_percent_of_their_mean_size": 48.4}, "r²SCAN+rVV10 against rev-vdW-DF2": {"on_each_member's_sign": {"agree": 3, "disagree": 0}, "on_each_pair's_order": {"agree": 3, "disagree": 0}, "mean_difference": 26.0, "mean_absolute_difference_as_percent_of_the_mean_size": 6.6, "mean_absolute_difference_in_changes_between_members_as_percent_of_their_mean_size": 13.7}, "PBE0-D4 against rev-vdW-DF2": {"on_each_member's_sign": {"agree": 3, "disagree": 0}, "on_each_pair's_order": {"agree": 2, "disagree": 0, "too_close_to_tell": 1}, "mean_difference": -36.3, "mean_absolute_difference_as_percent_of_the_mean_size": 9.2, "mean_absolute_difference_in_changes_between_members_as_percent_of_their_mean_size": 84.2}}}]}